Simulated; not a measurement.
{"formula": "Ag2CO3", "space_group": "P2_1/m", "property": "point defect", "of": {"defect": "interstitial H"}, "method": {"name": "r²SCAN supercell at one k-point, searched from several starting structures in PBEsol, corrected for its size, and set against HSE06's band edges", "program": "VASP 6.6.1, with our DFT code for the band edges and the permittivity, and pydefect 0.10.1 for the correction"}, "notes": ["Steam and hydrogen's other gaseous compounds are counted only as solids at 0 K, so in a crystal that hydrogen reduces easily the true formation energy is higher.", "Only its likeliest places were calculated, so a lower one may have been missed. Only the nearest neighbours are listed, so longer bonds may be left out.", "The remaining notes are on the crystal's structure and ground state.", "r²SCAN puts Cu's and Ag's filled d levels too high, so such a compound's gap is typically 0.8 to 1.5 eV too narrow, and can close."], "caution": "Some of these results are doubtful; see the notes after them.", "structure": {"cell": {"a": 3.182, "b": 9.643, "c": 4.901, "beta": 93.57}, "sites": [["Ag", "4f", 0.2359, 0.0716, 0.2007], ["C", "2e", 0.7958, 0.25, 0.715], ["O", "2e", 0.9721, 0.25, 0.9607], ["O", "4f", 0.2915, 0.6348, 0.4066]], "relaxed_in": "r²SCAN", "starting_structure": "a measured one from the Crystallography Open Database"}, "values": {"host_band_gap_eV": 1.88, "stable_charges": [1, -1], "further_charges_may_be_stable": true, "transition_levels": [{"charges": "+1/-1", "above_valence_band_eV": 1.55, "below_conduction_band_eV": 0.33}], "formation_energy_with_fermi_level_at_valence_band_top_eV": {"+1": 0.48, "-1": 3.59}, "formation_energy_with_fermi_level_in_mid_gap_eV": 1.42, "growth_for_these_energies": {"chemical_potentials_from_elements_at_0_K_eV": {"H": -1.14}, "in_equilibrium_with": ["elemental Ag", "solid CO₂ from the Materials Project", "solid AgHCO₃ from our own calculations"]}}, "ground_state": {"method": "r²SCAN", "program": "our DFT code", "energy_above_hull_meV_per_atom": 0, "magnetic_order": "none"}, "notes_on_the_results": {"notes": ["Charges from +1 to −1 were calculated, in a supercell of 72 atoms whose images lie 9.8 Å apart. There, at one mean-value k-point, away from Γ, VASP relaxed twelve defect structures with PBEsol, and then, with r²SCAN, the best at each charge that the defect held. A relaxation stops, often at its first step in the second functional, once it is predicted to gain under 4 meV more in the first or 8 meV in the second, and that gain is counted. One that runs out of steps may have up to 50 meV left. The size correction (after Kumagai and Oba) uses a static permittivity taken as 8.9 to 16.7 by axis. In our DFT code's perturbation theory with r²SCAN a polar vibration is too near zero in frequency to fix the permittivity, and that vibration is taken as real and very soft.", "Aligned by the mean electrostatic potential, HSE06's valence-band top lies 0.78 eV below r²SCAN's, and its conduction-band bottom 0.30 eV above r²SCAN's, whose gap is 0.80 eV with the supercell's settings. Unless it is said below, a deep level stays put while those edges move, so its depth changes by that edge's shift.", "The level (+1/−1) is where those two charges cross, but the charge 0 may be stable between them, since the search for a trapped electron found only one that has at most a quarter of its orbital on any one atom, and whose depth this method can't give. The charge of −1 may not be stable at all, since the state at a charge of 0 may lie lower.", "At a charge of +1, it has 1 O at 1.07 Å. At a charge of −1, it has 1 O at 1.04 Å.", "By these energies the crystal can't form from O₂ at 1000 K and 1 bar (−1.10 eV for O), so the growth that needs the least of that gas is taken, whether or not it is the best. From H₂ gas at 1000 K and 1 bar, whatever else that would form, H⁺ costs 0.05 eV with the Fermi level at the valence-band top.", "These further numbers aren't settled. A state at a charge of 0 isn't counted, since a carrier might trap itself more deeply. If it is counted, then by r²SCAN's own states, at +1, 0 and −1, the metastable (+1/0) lies 0.16 eV below the conduction-band bottom. At a charge of 0 the search for a trapped electron found one that is bound by 0.28 eV, but only 16% of it lies on its leading atom. The distortion that traps the electron costs 0.77 eV, so that its light would peak at 0.83 eV.", "H is bonded at −1 as it is at +1, so it isn't a hydride there, and the two electrons are on the host."], "on_the_method": {"known_error": "This sort of defect wasn't checked systematically, but donors' levels deeper than 0.1 eV were 0.4 eV from measured ones on average, and anion vacancies' 0.6 eV; formation energies were 0.5 eV off for Schottky and Frenkel pairs, nearly all in halides, and a like calculation of neutral oxygen vacancies was 0.8 eV off."}}, "run_times": {"this_property": ["Our DFT code, r²SCAN single point (12 atoms, 56 k-points): 8 s on 4 vCPUs (Intel Xeon 6975P-C).", "Our DFT code, HSE06 single point with band energies (12 atoms, 108 k-points, bands at 5 k-points): 65 s on 16 vCPUs (AMD EPYC).", "Our DFT code, r²SCAN single point with band energies (12 atoms, 135 k-points, bands at 4 k-points): 7 s on 4 vCPUs (Intel Xeon).", "Our DFT code, r²SCAN DFPT Γ-point phonons, permittivity and Born charges with their ground state (12 atoms, 96 k-points, further k-points of its own for the field's response): 5.8 min on 4 vCPUs (Intel Xeon Platinum 8375C).", "Our DFT code, r²SCAN DFPT Γ-point phonons with their ground state (12 atoms, 432 k-points): 5 s on one H100 GPU.", "pydefect, finite-size charge corrections, 19 runs: 2 to 3 s each on 4 vCPUs (AMD EPYC), summing to 44 s.", "Its runs, timed or not, include those on the perfect crystal, and any on an element, but not those behind its hull of competing phases."]}}